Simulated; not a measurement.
{"formula": "Ca2RhPt3Sb4", "space_group": "P-4m2", "property": "Bader charges", "method": {"name": "r²SCAN, with Bader's analysis of the density", "program": "our DFT code", "known_error": "In our tests on over 100 crystals, our DFT code's and VASP's mean charges of an element differed by 0.01 e in the median, and by about 0.3 e at most, in perchlorates, where our DFT code's match a calculation with all the electrons."}, "notes": ["Sites are numbered by element in the order of the structure's list, and are given only where an element's atoms differ by 0.05 e or more.", "A Bader charge is not an oxidation state: in a salt it's usually smaller, and in an alloy it also counts how the atoms share the space.", "Our own script averages the atoms' charges, and gives any maximum of the density on a bond between two like atoms of a non-metal or metalloid to those atoms.", "Electrons between the atoms, as in an electride, count as an atom's unless the density has a maximum there.", "The values leave out spin–orbit coupling."], "values": {"mean_charges_e": {"Ca": 1.48, "Rh": -0.64, "Pt": -1.16, "Sb": 0.29}, "charges_of_unlike_sites_e": {"Pt1": -1.02, "Pt2": -1.24, "Sb1": 0.37, "Sb2": 0.36, "Sb3": 0.22}, "mean_basin_volumes_Å3": {"Ca": 14.9, "Rh": 21.8, "Pt": 26.4, "Sb": 23.2}}, "structure": {"cell": {"a": 4.57, "c": 10.719}, "sites": [["Ca", "2g", 0, 0.5, 0.2351], ["Rh", "1a", 0, 0, 0], ["Pt", "1b", 0.5, 0.5, 0], ["Pt", "2g", 0, 0.5, 0.6328], ["Sb", "1c", 0.5, 0.5, 0.5], ["Sb", "1d", 0, 0, 0.5], ["Sb", "2g", 0, 0.5, 0.8741]], "relaxed_in": "r²SCAN", "starting_structure": "a calculated one from the Alexandria database"}, "ground_state": {"method": "r²SCAN", "program": "our DFT code", "energy_above_hull_meV_per_atom": 105, "magnetic_order": "none"}, "run_times": {"this_property": ["Our DFT code, r²SCAN single point with Bader charges (10 atoms, 384 k-points): 82 s on 4 vCPUs (Intel Xeon)."]}}